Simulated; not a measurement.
{"formula": "Nb4GaSb2", "space_group": "I4/mcm", "property": "Mössbauer parameters", "of": {"nucleus": "121Sb"}, "method": {"name": "r²SCAN", "program": "dft", "known_error": "In our tests its isomer shifts missed 16 measured ones by 0.5 mm/s on average, and its quadrupole couplings missed 83 measured ones of various elements, three of them Sb's, by 10% in the median."}, "notes": ["The parameters are for atoms at rest. Velocities are for the γ ray of 37.13 keV. The coupling is eQVzz, for the ground level's tabulated quadrupole moment Q of −543 mb (Stone, IAEA, INDC(NDS)-0833, 2021).", "The isomer shift is against InSb, from the density at the nucleus by a straight line that is fitted to the measured shifts of 16 sites. In our tests that line put InSb itself at +0.47 mm/s, and not at zero. How well it ranks similar crystals hasn't been tested.", "Spin–orbit coupling is left out, which can move the gradients at and beside Sb. In our tests it moved some heavy elements' by next to nothing, and Bi's in Bi₂Se₃ by over half."], "values": {"sites": {"Sb": {"isomer_shift_mm_per_s": 1.64, "quadrupole_coupling_mm_per_s": -2.51, "Vzz_1e21_V_per_m2": 5.72, "asymmetry": 0.58, "Vzz_axis": "along c"}}}, "structure": {"cell": {"a": 10.478, "c": 4.986}, "sites": [["Nb", "16k", 0.0862, 0.2102, 0], ["Ga", "4a", 0, 0, 0.25], ["Sb", "8h", 0.1432, 0.6432, 0]], "relaxed_in": "r²SCAN", "starting_structure": "a guess, made by putting other elements into another crystal's structure, and relaxing or resizing it with learned potentials"}, "ground_state": {"method": "r²SCAN", "program": "dft", "energy_above_hull_meV_per_atom": 0, "magnetic_order": "none"}, "notes_on_the_results": {"notes": ["By Löwdin's projections, Sb's valence shell holds 1.48 s and 3.52 p electrons, of which the p orbital along the axis of Vzz holds 1.17 electrons, and the two across it 1.18 each on average. These counts move charge from anions to cations, so they compare only between sites with like neighbours, and to about 0.03 electron. In our tests an imbalance of under 0.2 electron followed the gradient poorly. In a few test crystals an s electron was worth about −19 mm/s of shift, and a p electron +1."]}, "run_times": {"this_property": ["r²SCAN single point with electric field gradients (14 atoms, 648 k-points): 12 s on 16 vCPUs (AMD EPYC).", "r²SCAN single point with electric field gradients (14 atoms, 320 k-points): 23 s on 4 vCPUs (AMD EPYC).", "r²SCAN single point (14 atoms, 320 k-points): 36 s on 4 vCPUs (AMD EPYC).", "Together these used 7.1 vCPU-minutes."]}}